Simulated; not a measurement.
{"formula": "Cs2PuSe3", "space_group": "C2/c", "property": "Bader charges", "method": {"name": "r²SCAN+rVV10, with Bader's analysis of the density", "program": "our DFT code", "known_error": "In our tests on over 100 crystals, our DFT code's and VASP's mean charges of an element differed by 0.01 e in the median, and by about 0.3 e at most, in perchlorates, where our DFT code's match a calculation with all the electrons."}, "notes": ["A Bader charge is not an oxidation state: in a salt it's usually smaller, and in an alloy it also counts how the atoms share the space.", "Our own script averages the atoms' charges, and gives any maximum of the density on a bond between two like atoms of a non-metal or metalloid to those atoms.", "The values leave out spin–orbit coupling.", "The remaining notes are on the crystal's structure and ground state.", "A partly filled 5f shell has several states in r²SCAN, and a calculation can end in one that is up to 0.1 eV per atom above the lowest, with another gap and another ranking of the magnetic orders.", "r²SCAN puts the filled 5f levels of plutonium too high and the empty ones too low, so the real gap may be much wider than r²SCAN's.", "r²SCAN+rVV10 can choose the wrong magnetic order, or give one to a crystal that really has none."], "caution": "The crystal's structure or ground state is in some doubt; see the notes after the results.", "values": {"mean_charges_e": {"Cs": 0.8, "Pu": 1.75, "Se": -1.12}, "mean_basin_volumes_Å3": {"Cs": 41.8, "Pu": 22.6, "Se": 44.6}}, "structure": {"cell": {"a": 13.154, "b": 9.506, "c": 7.701, "beta": 94.47}, "sites": [["Cs", "8f", 0.1561, 0.1619, 0.2037], ["Pu", "4e", 0, 0.5794, 0.25], ["Se", "4e", 0, 0.8563, 0.25], ["Se", "8f", 0.1402, 0.4692, 0.5004]], "relaxed_in": "r²SCAN+rVV10", "starting_structure": "a calculated one from the Alexandria database"}, "ground_state": {"method": "r²SCAN+rVV10", "program": "our DFT code", "energy_above_hull_meV_per_atom": 97, "magnetic_order": "ferromagnetic", "kind_of_order_is_decided_in_this_method": false}, "notes_on_the_results": {"notes": ["The remaining notes are on the crystal's structure and ground state.", "The ground state's moments on plutonium are the spins alone, without the orbital moments that spin–orbit coupling brings. The real moments on plutonium, and their order, may be quite different, or they may vanish.", "The magnetic order is undecided, since an order that lay near or below parallel spins in rougher runs has no final run on this structure.", "A distortion to a lower symmetry strains the crystal by up to 0.8% and shifts atoms by up to 0.03 Å, which is averaged out in the structure that is given."]}, "run_times": {"this_property": ["Our DFT code, r²SCAN+rVV10 single point with Bader charges (24 atoms, 48 k-points, spin-polarised): 6.4 min on 16 vCPUs (Intel Xeon)."]}}